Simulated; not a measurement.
{"formula": "Nb2(PO4)3", "space_group": "C2/c", "property": "plasma frequency and Fermi velocity", "method": {"name": "r²SCAN", "program": "The DFT code and BoltzTraP2 26.3.1", "known_error": "In our tests on 28 metals, its plasma frequencies missed the measured ones by 13% in the median and were mostly too high, most of all in the magnets Fe and FeSn, at 1.7 and 2.6 times the measured."}, "notes": ["BoltzTraP2 interpolated the bands from 336 irreducible k-points. The sums over the Fermi surface are at 300 K, without spin–orbit coupling. The plasma frequency is Drude's, unscreened. All electrons are taken to have one mean free path λ, which isn't calculated. Correlations that make electrons heavier are left out.", "These are the figures of the magnetic order that is given, and can change much with that order.", "The remaining notes are on the crystal's structure and ground state.", "Without a U, r²SCAN can turn an insulating oxide or halide with moments into a metal.", "r²SCAN can give a metal moments that are too large, or that the real one lacks, and can choose the wrong order."], "caution": "Some of these results are doubtful; see the notes after them.", "structure": {"cell": {"a": 15.166, "b": 8.751, "c": 8.925, "beta": 123.86}, "sites": [["Nb", "8f", 0.1073, 0.2491, 0.0757], ["P", "4e", 0, 0.4673, 0.25], ["P", "8f", 0.1404, 0.1114, 0.7449], ["O", "8f", 0.0465, 0.1822, 0.5738], ["O", "8f", 0.0653, 0.4318, 0.9176], ["O", "8f", 0.0768, 0.3682, 0.2331], ["O", "8f", 0.133, 0.138, 0.9064], ["O", "8f", 0.1421, 0.0625, 0.2191], ["O", "8f", 0.2429, 0.1789, 0.7789]], "relaxed_in": "r²SCAN", "starting_structure": "a measured one from the Crystallography Open Database"}, "values": {"plasma_frequency_eV": 0.56, "rms_fermi_velocity_1e5_m_per_s": 1.06, "resistivity_times_mean_free_path_1e-16_ohm_m2": 186, "lowest_plasma_frequency_eV": 0.18, "highest_plasma_frequency_eV": 0.88, "resistivity_times_mean_free_path_along_best_axis_1e-16_ohm_m2": 79.5, "resistivity_times_mean_free_path_along_worst_axis_1e-16_ohm_m2": null, "spin_polarisation_of_current_percent": 100}, "ground_state": {"method": "r²SCAN", "program": "dft", "energy_above_hull_meV_per_atom": 0, "magnetic_order": "ferromagnetic", "kind_of_order_is_decided_in_this_method": false}, "notes_on_the_results": {"notes": ["The plasma frequency is 0.88 eV at 2° from the normal to the bc plane, 0.35 at 2° from c and 0.18 along b, with a root mean square of 0.56.", "The resistivity times λ is 79.5 × 10⁻¹⁶ Ω m² at 2° from the normal to the bc plane, 365 at 2° from c and 1300 along b, with a harmonic mean of 186. A product of over 999 isn't given as a value, since it is only rough, and the k-mesh's noise can make it far too low.", "The mean plasma frequency is 0.56 eV for the majority spin and 0.00 eV for the minority spin, which add in squares. In these sums the two spins have 0.15 and 0.00 states per eV and atom. With one relaxation time, the current's spin polarisation is 100%, in favour of the majority spin.", "A plasma frequency under 0.2 eV may be mostly the k-mesh's noise.", "The remaining notes are on the crystal's structure and ground state.", "The crystal's relaxation began in space group R-3c with 34 atoms in the primitive cell, and didn't keep that symmetry.", "The magnetic order is undecided, since the lowest states are too close to rank with confidence.", "The ground state's Fermi level lies about 0.2 eV above a gap of about 3.4 eV, with 2 electrons between them for every 34 atoms."]}, "run_times": {"this_property": ["r²SCAN single point with band energies, 5 runs (34 atoms, 200 k-points, spin-polarised): from 69 s (bands at 50 k-points) to 2.3 min (bands at 336 k-points) on 16 vCPUs (AMD EPYC), summing to 8.8 min.", "BoltzTraP2, band interpolation and Boltzmann transport, 3 runs (34 atoms, 9 bands): from 3 s (50 irreducible k-points) to 4 s (336 irreducible k-points) on 4 vCPUs (AMD EPYC), summing to 10 s.", "Together these used 2.3 vCPU-hours."]}}